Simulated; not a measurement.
{"formula": "FeSbSe", "space_group": "P2_1/c", "property": "spin–orbit splittings at the band edges", "method": {"name": "r²SCAN with spin–orbit coupling", "program": "dft", "known_error": "In our tests on 11 semiconductors with no atom heavier than tellurium, r²SCAN's split-off energies were typically 5% under the measured ones (in Carrier and Wei, arXiv:cond-mat/0403409), while its gaps are usually too narrow, and its spin splittings have had only one test against measurement (Sakano et al., arXiv:1205.3005)."}, "notes": ["The bands, and so the gap, were made self-consistent with spin–orbit coupling, with no atom moved.", "The crystal has an inversion, which with time reversal keeps every level twofold, so no band's spins are split.", "Coordinates of k are in the reciprocal axes of the conventional cell."], "caution": "The crystal's structure or ground state is in some doubt; see the notes after the results.", "values": {"r²SCAN_gap_without_the_coupling_eV": 0.71, "r²SCAN_gap_with_the_coupling_eV": 0.7, "valence_top_at": "near k = (0.52, 0, −0.27)", "conduction_bottom_at": "near k = (0.06, 0, 0.06)", "valence_spin_splitting_meV": 0, "valence_spin_splitting_coefficient_α_eV_Å": 0, "conduction_spin_splitting_meV": 0, "conduction_spin_splitting_coefficient_α_eV_Å": 0}, "structure": {"cell": {"a": 6.205, "b": 6.099, "c": 6.211, "beta": 113.35}, "sites": [["Fe", "4e", 0.2096, 0.0089, 0.202], ["Sb", "4e", 0.3569, 0.638, 0.1248], ["Se", "4e", 0.1461, 0.1376, 0.8278]], "relaxed_in": "r²SCAN", "starting_structure": "a calculated one from the Materials Project"}, "ground_state": {"method": "r²SCAN", "program": "dft", "energy_above_hull_meV_per_atom": 137, "magnetic_order": "none"}, "notes_on_the_results": {"notes": ["Without the coupling, neither edge is a threefold level that lies clear of the other bands, so no split-off energy is given.", "The remaining notes are on the crystal's structure and ground state.", "Without spin–orbit coupling, a narrow gap in r²SCAN of a compound of Sb, Te, Hg or Tl can be too wide as well as too narrow."]}, "run_times": {"this_property": ["r²SCAN+SOC single point with band energies (12 atoms, 72 k-points, with a search for the band edges over many further k-points): 24 s on 16 vCPUs (AMD EPYC)."]}}